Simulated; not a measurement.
{"formula": "La5NiGe2", "space_group": "Pbam", "property": "optical response and colour of a metal", "method": {"name": "r²SCAN", "program": "dft", "known_error": "In our tests on 21 metals, its reflectance near 633 nm missed the measured one by 4 percentage points in the median, but by 19 to 28 in copper, TiN and AuAl₂, and in an earlier test by 38 in VN."}, "notes": ["The spectrum is that of independent particles, without local fields or spin–orbit coupling. The free electrons' damping isn't calculated, but taken as 0.1 eV. The transitions between bands are smeared by 0.1 eV, and their lifetimes, which would smooth peaks and dips, are left out.", "A reflectance is a flat surface's at normal incidence, and the colour is that of its mirror reflection in daylight. They and ε are means over polarisations. The film is free-standing and has that mean ε, and the sunlight is AM1.5G. The sphere is far smaller than the wavelength, and a value for a range is a mean over photon energy.", "r²SCAN misplaces the f levels of La, so the transitions from or to them are unreliable.", "The lowest plasmon is taken as the first energy at which ε₁ rises through zero with an ε₂ under 2, or under 5 if that zero is sharp. The strongest peak of energy loss can lie far higher. Over 8 eV ε₁ often grazes zero, so the plasmon can be many eV wide, and another zero could have counted. Its energy hasn't been tested against measurement."], "values": {"unscreened_plasma_energy_of_free_electrons_eV": 1.77, "least_unscreened_plasma_energy_over_polarisations_eV": 1.08, "polarisation_of_plasmon_and_onset": "along c", "lowest_plasmon_eV": 12.54, "interband_onset_eV": null, "reflectance_percent": {"450 nm": 48, "550 nm": 51, "633 nm": 52, "650 nm": 52}, "permittivity_at_633_nm": {"ε1": 0.69, "ε2": 18}, "interband_ε2": {"0.5 eV": 50, "0.75 eV": 41, "1 eV": 33, "1.25 eV": 27, "1.5 eV": 26, "2 eV": 18, "3 eV": 14, "5 eV": 7.5}, "colour_CIELAB": {"L*": 76, "a*": 0, "b*": 3, "C*": 3}, "sunlight_absorbed_by_an_opaque_piece_percent": 46, "daylight_through_a_10_nm_film_percent": 27, "width_of_hyperbolic_range_eV": 0.0, "absorption_of_a_small_sphere_in_water_um2_per_um3": {"400 to 700 nm": 16, "700 to 1350 nm": 5.1}, "mean_interband_ε2_from_800_to_2500_nm": 34}, "structure": {"cell": {"a": 8.076, "b": 12.662, "c": 4.52}, "sites": [["La", "2a", 0, 0, 0], ["La", "4g", 0.1642, 0.2856, 0], ["La", "4h", 0.1752, 0.5652, 0.5], ["Ni", "2c", 0, 0.5, 0], ["Ge", "4h", 0.0587, 0.8296, 0.5]], "relaxed_in": "r²SCAN", "starting_structure": "a calculated one from the Alexandria database"}, "ground_state": {"method": "r²SCAN", "program": "dft", "energy_above_hull_meV_per_atom": 0, "magnetic_order": "none"}, "notes_on_the_results": {"notes": ["The free electrons' plasma energy is 1.77 eV (1.1 along a, 1.1 along b and 2.6 along c). The plasmon is given for light polarised along c, where the crystal conducts best. That polarisation's ε₁ first rises through zero at 0.31 eV, but with an ε₂ of 75 that is too damped to count as a plasmon. The lowest zero that is sharp, or has little loss, is the plasmon at 12.54 eV.", "For light polarised along c, the ε₂ of the transitions between bands is already over 1 at 0.3 eV, the lowest energy that is looked at, so no onset is given. A clear window, in which it stays under 1 just above the plasmon, is looked for only where the plasmon lies under 5 eV.", "At 633 nm, by axis, ε is 2.8 + 19i along a, 0.47 + 19i along b and −1.2 + 17i along c.", "The absorption of a small sphere of it in water has no strong, clear peak between 0.5 and 5 eV, but rises to 68 μm² per μm³ by 5 eV. The sphere's plasmon needs ε₁ near −3.5 and a small ε₂.", "From 1.46 eV to 2.52 eV, ε₁ is negative for one polarisation and positive for another, and that is the widest of several such stretches. But to count as hyperbolic it has to be larger in size than ε₂ in both, and no such range is 0.05 eV wide. Within that stretch it comes nearest at 1.60 eV, where ε is 2.9 + 24i along a, 5.7 + 26i along b and −5.2 + 24i along c."]}, "run_times": {"this_property": ["r²SCAN single point with independent-particle optics (16 atoms, 144 k-points, 72-point k-mesh for the optics, 358 bands, k·p interpolation between the k-points): 70 s on 16 vCPUs (AMD EPYC)."]}}